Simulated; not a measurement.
{"formula": "NbCo2B2", "space_group": "I4/mmm", "property": "orbital make-up of the electronic states", "method": {"name": "r²SCAN, with Löwdin's projections of the states", "program": "our DFT code", "known_error": "In our tests on 61 crystals, our DFT code and VASP agreed within 0.05 eV on a centre and 1 point on a share nine times in ten, but another choice of orbitals often changes a share by 10 to 60% of itself, and typically moves a centre by 0.1 eV, or by 0.3 for an early metal's d and 0.7 for a metal's p."}, "notes": ["Our DFT code projects the states on free atoms' orbitals, made orthogonal by Löwdin's method, and our own script averages over energy, so counts and shares are approximate.", "A shell's centre is the mean energy of the middle 80% of its filled states, over all its element's atoms, and its marks are the means around their 10% and 90% points. Its count includes its share of the bonds, so a formally empty shell has one too.", "Energies are from the Fermi level, and states are counted down to −12 eV, or −17 for Nb 4d and B 2p. A shell may have gaps between its marks, so its centre is a mean and needn't be a level. Weight in a distant band can pull a mark far out, and the centre too.", "Densities of states are of both spins, and are converged to about 5%, except beside narrow peaks and in dips. Those at the Fermi level are averaged over about 0.1 eV, so beside a steep edge they take in its tail.", "The rest of the states lies in shells that aren't named, such as most elements' outer s, or in no orbital, as between the atoms. Most metals' empty p shells aren't projected on, so their neighbours' counts and shares take in part of that weight.", "The remaining notes are on the crystal's structure and ground state.", "r²SCAN puts the magnetic metals Cr, Fe and Co too low in energy beside many of their compounds, so one that has been made can seem unstable, most of all where that element is among its competing phases."], "structure": {"cell": {"a": 3.363, "c": 8.439}, "sites": [["Nb", "2a", 0, 0, 0], ["Co", "4d", 0, 0.5, 0.25], ["B", "4e", 0, 0, 0.3902]], "relaxed_in": "r²SCAN", "starting_structure": "a calculated one from the Open Quantum Materials Database"}, "values": {"filled_shells": {"Nb 4d": {"electrons_per_atom": 4.0, "centre_eV": -3.48, "lower_mark_eV": -7.8, "upper_mark_eV": -0.7}, "Co 3d": {"electrons_per_atom": 7.8, "centre_eV": -2.31, "lower_mark_eV": -4.9, "upper_mark_eV": -0.6}, "B 2p": {"electrons_per_atom": 2.7, "centre_eV": -4.31, "lower_mark_eV": -7.5, "upper_mark_eV": -1.5}}, "states_at_the_fermi_level_per_eV_per_atom": 0.54, "mean_states_per_eV_per_atom_in_ranges_from_the_fermi_level": {"−1.5 to 0 eV": 0.97, "−0.3 to 0 eV": 0.66, "0 to 0.3 eV": 0.45, "0 to 1.5 eV": 0.56}, "shares_at_the_fermi_level_percent": {"Co 3d": 58, "Nb 4d": 27, "B 2p": 10, "the rest": 5}, "states_at_the_fermi_level_per_eV_per_atom_of_its_element": {"Nb 4d": 0.74, "Co 3d": 0.79, "B 2p": 0.13}}, "ground_state": {"method": "r²SCAN", "program": "our DFT code", "energy_above_hull_meV_per_atom": 16, "magnetic_order": "none"}, "notes_on_the_results": {"notes": ["Within 1.5 eV of the Fermi level the density of states, per eV and atom and averaged over about 0.1 eV, is highest (1.31) at −0.85 eV. It stays above half of that from −1.53 to −0.12 eV, which reaches beyond those 1.5 eV. Within 1.5 eV of the Fermi level it is lowest (0.39) at +0.55 eV."]}, "run_times": {"this_property": ["Our DFT code, r²SCAN single point with density of states (5 atoms, 11×11×11 k-mesh, 21×21×21 k-mesh for the density of states): 25 s on 4 vCPUs (AMD EPYC)."]}}